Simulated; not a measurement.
{"series": "Permittivity and gap: rutile TiO₂ with n times 2 Sc for Ti and 1 W for Ti, in the lowest arrangement found, stress-free", "what_changes": "the share", "about": "These values are gathered from the members' own records, and the series may have further members that aren't given here. A pair of members is compared in the methods that have both. The methods disagree on it if two put it in opposite orders, each by more than any stated margin, and it's otherwise too close to tell if one is within that margin. Signs are counted likewise. A percentage is null where the mean size is within the margin. Agreement between methods doesn't show that they're right.", "quantities": [{"quantity": "1000 over the mean static permittivity", "methods_and_checks": [{"for": ["n = 0"], "about": "DFT in VASP at 0 K, in small ordered cells, from structures that the learned potential PET-MAD proposed. Each functional has its own relaxations. A ferroelectric cell's permittivity is that of one frozen domain. So a dopant or strain that makes it more polar can lower it here, and yet raise it at room temperature, by bringing the Curie point nearer. No such permittivity has a check against measurements. Of the checks against measurements that bear on such cells, r²SCAN+rVV10 passed 1 and missed 2, as the members' records say. Undoped rutile TiO₂ is much too soft here. Its permittivity in r²SCAN+rVV10 is about 270 along a and 440 along c, against a measured 90 and 167 at room temperature, and 115 and 251 at 4 K (Samara and Peercy). So it probably turns polar too readily with strain or dopants. In PBEsol even the stress-free crystal distorts, by its vibration at (½, ½, ¼), which the real one doesn't."}, {"for": ["n = 1 in 16 formula units, Ti₁₃Sc₂WO₃₂", "n = 1 in 8 formula units, Ti₅Sc₂WO₁₆"], "about": "DFT in VASP at 0 K, in small ordered cells, from structures that the learned potential PET-MAD proposed. Each functional has its own relaxations. A ferroelectric cell's permittivity is that of one frozen domain. So a dopant or strain that makes it more polar can lower it here, and yet raise it at room temperature, by bringing the Curie point nearer. No such permittivity has a check against measurements. Of the checks against measurements that bear on such cells, r²SCAN+rVV10 passed 1 and missed 3, as the members' records say. It missed the check of changes with doping and alloying. A doped cell is one arrangement in one shape of cell, either of which can decide the sign of a change. Undoped rutile TiO₂ is much too soft here. Its permittivity in r²SCAN+rVV10 is about 270 along a and 440 along c, against a measured 90 and 167 at room temperature, and 115 and 251 at 4 K (Samara and Peercy). So it probably turns polar too readily with strain or dopants. In PBEsol even the stress-free crystal distorts, by its vibration at (½, ½, ¼), which the real one doesn't."}], "members": [{"member": "n = 0", "note": "Its own record lists a doubt.", "r²SCAN+rVV10": 3.1, "PBEsol": 2.1, "LDA": 4.1}, {"member": "n = 1 in 16 formula units, Ti₁₃Sc₂WO₃₂", "note": "By formal charges, its ions' shifts give a polarisation in µC/cm² of 6.6 in r²SCAN+rVV10, 12 in PBEsol and 4.1 in the LDA. Its own record lists a doubt.", "PBEsol": 4.5}, {"member": "n = 1 in 8 formula units, Ti₅Sc₂WO₁₆", "note": "As the cell repeats, its added Sc and W atoms form an endless network of sites under 4.7 Å apart. By formal charges, its ions' shifts give a polarisation in µC/cm² of 3.7 in r²SCAN+rVV10, 3.7 in PBEsol and 2.7 in the LDA. Its own record lists a doubt.", "r²SCAN+rVV10": 12.5, "PBEsol": 11.6, "LDA": 13.3}]}, {"quantity": "the permittivity between fields of ±1 MV/cm along the most polarisable axis", "methods_and_checks": [{"for": ["n = 0"], "about": "DFT in VASP at 0 K, in small ordered cells, from structures that the learned potential PET-MAD proposed. Each functional has its own relaxations. Of the checks against measurements that bear on such cells, r²SCAN+rVV10 passed none and missed 1, as the members' records say."}, {"for": ["n = 1 in 16 formula units, Ti₁₃Sc₂WO₃₂", "n = 1 in 8 formula units, Ti₅Sc₂WO₁₆"], "about": "DFT in VASP at 0 K, in small ordered cells, from structures that the learned potential PET-MAD proposed. Each functional has its own relaxations. Of the checks against measurements that bear on such cells, r²SCAN+rVV10 passed none and missed 1, as the members' records say. A doped cell is one arrangement in one shape of cell, either of which can decide the sign of a change."}], "members": [{"member": "n = 0", "note": "Its own record lists a doubt.", "r²SCAN+rVV10": 304.0, "PBEsol": 415.0, "LDA": 272.0}, {"member": "n = 1 in 16 formula units, Ti₁₃Sc₂WO₃₂", "note": "Its own record lists a doubt.", "r²SCAN+rVV10": 171.0, "PBEsol": 204.0, "LDA": 145.0}, {"member": "n = 1 in 8 formula units, Ti₅Sc₂WO₁₆", "note": "As the cell repeats, its added Sc and W atoms form an endless network of sites under 4.7 Å apart. Its own record lists a doubt.", "r²SCAN+rVV10": 110.0, "PBEsol": 124.0, "LDA": 101.0}], "agreement": {"margin": 8.2, "all methods": {"on_each_member's_sign": {"agree": 3, "disagree": 0}, "on_each_pair's_order": {"agree": 3, "disagree": 0}}, "PBEsol against r²SCAN+rVV10": {"on_each_member's_sign": {"agree": 3, "disagree": 0}, "on_each_pair's_order": {"agree": 3, "disagree": 0}, "mean_difference": 52.7, "mean_absolute_difference_as_percent_of_the_mean_size": 27.0, "mean_absolute_difference_in_changes_between_members_as_percent_of_their_mean_size": 50.0}, "LDA against r²SCAN+rVV10": {"on_each_member's_sign": {"agree": 3, "disagree": 0}, "on_each_pair's_order": {"agree": 3, "disagree": 0}, "mean_difference": -22.3, "mean_absolute_difference_as_percent_of_the_mean_size": 11.5, "mean_absolute_difference_in_changes_between_members_as_percent_of_their_mean_size": 11.9}}}, {"quantity": "the gap, in eV", "methods_and_checks": [{"for": ["n = 0"], "about": "DFT in VASP at 0 K, in small ordered cells, from structures that the learned potential PET-MAD proposed. Each functional has its own relaxations, but for the hybrids and any G₀W₀, which are on the r²SCAN+rVV10 structures. Of the checks against measurements that bear on such cells, HSE06 passed 1 and missed none, as the members' records say."}, {"for": ["n = 1 in 16 formula units, Ti₁₃Sc₂WO₃₂", "n = 1 in 8 formula units, Ti₅Sc₂WO₁₆"], "about": "DFT in VASP at 0 K, in small ordered cells, from structures that the learned potential PET-MAD proposed. Each functional has its own relaxations, but for the hybrids and any G₀W₀, which are on the r²SCAN+rVV10 structures. Of the checks against measurements that bear on such cells, HSE06 passed 1 and missed none, as the members' records say. A doped cell is one arrangement in one shape of cell, either of which can decide the sign of a change."}], "members": [{"member": "n = 0", "note": "Its own record lists a doubt.", "r²SCAN+rVV10": 2.21, "PBEsol": 1.87, "LDA": 1.84, "HSE06": 3.4, "dielectric-dependent hybrid": 3.0, "G₀W₀": 3.56}, {"member": "n = 1 in 16 formula units, Ti₁₃Sc₂WO₃₂", "note": "Its own record lists a doubt.", "r²SCAN+rVV10": 2.23, "PBEsol": 1.94, "LDA": 1.85, "HSE06": 3.33, "dielectric-dependent hybrid": 3.08}, {"member": "n = 1 in 8 formula units, Ti₅Sc₂WO₁₆", "note": "As the cell repeats, its added Sc and W atoms form an endless network of sites under 4.7 Å apart. Its own record lists a doubt.", "r²SCAN+rVV10": 2.29, "PBEsol": 1.95, "LDA": 1.9, "HSE06": 3.38, "dielectric-dependent hybrid": 3.25}], "agreement": {"margin": 0.02, "all methods": {"on_each_member's_sign": {"agree": 3, "disagree": 0}, "on_each_pair's_order": {"agree": 0, "disagree": 1, "too_close_to_tell": 2}}, "PBEsol against r²SCAN+rVV10": {"on_each_member's_sign": {"agree": 3, "disagree": 0}, "on_each_pair's_order": {"agree": 1, "disagree": 0, "too_close_to_tell": 2}, "mean_difference": -0.323, "mean_absolute_difference_as_percent_of_the_mean_size": 14.4, "mean_absolute_difference_in_changes_between_members_as_percent_of_their_mean_size": 62.5}, "LDA against r²SCAN+rVV10": {"on_each_member's_sign": {"agree": 3, "disagree": 0}, "on_each_pair's_order": {"agree": 2, "disagree": 0, "too_close_to_tell": 1}, "mean_difference": -0.38, "mean_absolute_difference_as_percent_of_the_mean_size": 16.9, "mean_absolute_difference_in_changes_between_members_as_percent_of_their_mean_size": 25.0}, "HSE06 against r²SCAN+rVV10": {"on_each_member's_sign": {"agree": 3, "disagree": 0}, "on_each_pair's_order": {"agree": 1, "disagree": 0, "too_close_to_tell": 2}, "mean_difference": 1.13, "mean_absolute_difference_as_percent_of_the_mean_size": 50.2, "mean_absolute_difference_in_changes_between_members_as_percent_of_their_mean_size": 125.0}, "dielectric-dependent hybrid against r²SCAN+rVV10": {"on_each_member's_sign": {"agree": 3, "disagree": 0}, "on_each_pair's_order": {"agree": 2, "disagree": 0, "too_close_to_tell": 1}, "mean_difference": 0.867, "mean_absolute_difference_as_percent_of_the_mean_size": 38.6, "mean_absolute_difference_in_changes_between_members_as_percent_of_their_mean_size": 212.5}}}]}